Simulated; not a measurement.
{"formula": "Ba6Ca2RuIr3O18", "space_group": "Cm", "property": "Mössbauer parameters", "of": {"nucleus": "99Ru"}, "method": {"name": "r²SCAN", "program": "dft", "known_error": "In our tests its isomer shifts missed 11 measured ones by 0.06 mm/s on average, of a range of 1.9."}, "notes": ["The parameters are for atoms at rest. Velocities are for the γ ray of 89.4 keV. The coupling is eQVzz, for the excited level's tabulated quadrupole moment Q of +231 mb (Stone, IAEA, INDC(NDS)-0833, 2021).", "The hyperfine field rests on the calculated magnetic order, leaves out its orbital and dipolar parts, which can be as large, and isn't given as a value. In our tests on two oxides, with parallel spins, it was 0.9 and 2.9 times the measured one.", "The isomer shift is against Ru metal, from the density at the nucleus by a straight line that is fitted to the measured shifts of 11 sites. Four of those are complex ions, which we calculated in salts of our own choice. We haven't compared this nucleus's calculated couplings with measured ones.", "Spin–orbit coupling is left out, which can move the gradients at and beside Ir. In our tests it moved some heavy elements' by next to nothing, and Bi's in Bi₂Se₃ by over half.", "The gradients are those of the magnetic state, whose order, uneven filling of the orbitals or slight distortion can give a site a gradient or an asymmetry that the structure's symmetry forbids.", "The gradient at Ru depends on how its open d shell is filled, which spin–orbit coupling, left out here, can change. In our tests on four salts of Fe with nearly degenerate d orbitals, the splittings were mostly 1.6 to 3 times too large.", "The remaining notes are on the crystal's structure and ground state.", "Without a U, r²SCAN can turn an insulating oxide or halide with moments into a metal.", "The magnetic orders were compared without spin–orbit coupling, which is strong on Ru and Ir, and can change which is lowest.", "r²SCAN can give a metal moments that are too large, or that the real one lacks, and can choose the wrong order."], "structure": {"cell": {"a": 10.208, "b": 5.911, "c": 14.608, "beta": 90.75}, "sites": [["Ba", "2a", 0, 0, 0], ["Ba", "2a", 0.002, 0, 0.6707], ["Ba", "2a", 0.3294, 0, 0.4926], ["Ba", "2a", 0.3358, 0, 0.1786], ["Ba", "2a", 0.6645, 0, 0.3347], ["Ba", "2a", 0.6706, 0, 0.8349], ["Ca", "2a", 0.6663, 0, 0.5821], ["Ca", "2a", 0.6679, 0, 0.0874], ["Ru", "2a", 0.3316, 0, 0.9274], ["Ir", "2a", 0.0043, 0, 0.2491], ["Ir", "2a", 0.3381, 0, 0.7444], ["Ir", "2a", 0.9947, 0, 0.4205], ["O", "2a", 0.1556, 0, 0.3398], ["O", "2a", 0.1855, 0, 0.8274], ["O", "2a", 0.4813, 0, 0.0022], ["O", "2a", 0.4962, 0, 0.6799], ["O", "2a", 0.8358, 0, 0.4897], ["O", "2a", 0.8557, 0, 0.1672], ["O", "4b", 0.0666, 0.2305, 0.4995], ["O", "4b", 0.0853, 0.2318, 0.1758], ["O", "4b", 0.248, 0.2334, 0.9917], ["O", "4b", 0.2616, 0.2314, 0.669], ["O", "4b", 0.4093, 0.2266, 0.8371], ["O", "4b", 0.4228, 0.2628, 0.3321]], "relaxed_in": "r²SCAN", "starting_structure": "a calculated one from the Materials Project"}, "values": {"sites": {"Ru": {"isomer_shift_mm_per_s": 0.08, "quadrupole_coupling_mm_per_s": -0.1, "Vzz_1e21_V_per_m2": -1.33, "asymmetry": 0.52, "Vzz_axis": "at 86° to its shortest bond (to O)", "contact_hyperfine_field_T": null}}}, "ground_state": {"method": "r²SCAN", "program": "dft", "energy_above_hull_meV_per_atom": 8, "magnetic_order": "antiferromagnetic"}, "notes_on_the_results": {"notes": ["At Ru the calculation gives a contact hyperfine field of size 46.8 T.", "By Löwdin's projections, Ru's d orbitals hold 6.03 electrons, and dxy + dx²−y² − (dxz + dyz)/2 − dz² is −0.01, with z along the axis of Vzz. These counts move charge from anions to cations, so they compare only between sites with like neighbours, and to about 0.03 electron. A positive imbalance makes Vzz more positive, but uneven p orbitals, which aren't counted, often outweigh it.", "The remaining notes are on the crystal's structure and ground state.", "The crystal's relaxation began in space group P3m1 with 30 atoms in the primitive cell, and didn't keep that symmetry.", "Against the structure on which the magnetic orders were first compared, the lowest one's relaxation shifts atoms by up to 0.15 Å.", "Spin–orbit coupling takes the ground state's density of states at the Fermi level from 0.22 to 0.34 per eV per atom."]}, "run_times": {"this_property": ["r²SCAN single point with electric field gradients, 2 runs (60 atoms, spin-polarised): 6.7 min (60 k-points) and 24 min (135 k-points) on 16 vCPUs (AMD EPYC).", "r²SCAN single point (60 atoms, 135 k-points, spin-polarised): 20 min on 16 vCPUs (AMD EPYC).", "Together these used 13 vCPU-hours."]}}